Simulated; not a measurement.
{"series": "Wet etching by HCl, with 3 further water molecules: Si–OSiH₃, with OH or F on the centre", "what_changes": "the number of F groups on the centre", "about": "These values are gathered from the members' own records, and the series may have further members that aren't given here. A pair of members is compared in the methods that have both. The methods disagree on it if two put it in opposite orders, each by more than any stated margin, and it's otherwise too close to tell if one is within that margin. Signs are counted likewise. A percentage is null where the mean size is within the margin. Agreement between methods doesn't show that they're right.", "quantities": [{"quantity": "the free-energy barrier at 25 °C, in kJ/mol, as the largest rise from the separate reactants, their complex or an intermediate", "methods_and_checks": ["Each cluster is a free molecule, whose name gives the bond that breaks after a dash, or as atoms 1 and 2 of its SMILES, and one step's rate isn't a film's etch rate. The functionals' values are def2-TZVPD single points by PySCF 2.15.1, in SMD water unless another continuum is named, on B3LYP-D4's structures, which a learned potential proposed, and with B3LYP-D4's vibrations. Any CCSD(T) is Psi4 1.11's DLPNO, with MP2's correction to the basis limit and ωB97M-V's solvation. The separate reactants are the cluster alone, and the etchant with its waters, each at 1 mol/L but for water, which is pure. Every method's barrier is along the path whose top is the lowest found by ωB97M-V, though it may start from a minimum beside that path, and every method's highest free energy is on that same path, which needn't be the lowest by the other methods. These calculations missed their check against measurements. ωB97M-V's barriers are 13 kJ/mol (17%) off on average for molecules in water, and order 49 of 53 clearly different pairs rightly, but its differences are about as far off as the measured ones are large. Against films' etch rates it's 27 kJ/mol (30%) off for Si, Ge and their compounds, and 44 (54%) too low for metals' oxides. It orders only 24 of 35 clear pairs of films rightly, and wrongly makes nitride faster than silica in dilute HF, and Ge slower than Si in H₂O₂.", "The etchant's parts start together, and the cost of bringing them together from a dilute bath is left out."], "members": [{"member": "Si(OH)₃–OSiH₃", "note": "Associative. Its zero leaves out the coming together of Cl⁻ and H₃O⁺ from a dilute bath, whose free energy is +22 kJ/mol by ωB97M-V at 1 mol/L, from three waters round each. Its record lists a doubt.", "ωB97M-V": 85.3, "PBE0-D3(BJ)": 93.4, "r²SCAN-D4": 94.2, "LC-ωPBE-D3(BJ)": 89.1, "CCSD(T)": 86.9, "ωB97M-V in C-PCM": 84.4}, {"member": "Si(OH)₂F–OSiH₃", "note": "Direct. Its zero leaves out the coming together of Cl⁻ and H₃O⁺ from a dilute bath, whose free energy is +22 kJ/mol by ωB97M-V at 1 mol/L, from three waters round each.", "ωB97M-V": 84.8, "PBE0-D3(BJ)": 91.3, "r²SCAN-D4": 92.6, "LC-ωPBE-D3(BJ)": 87.1, "CCSD(T)": 86.4, "ωB97M-V in C-PCM": 83.1}, {"member": "Si(OH)F₂–OSiH₃", "note": "Associative. Its zero leaves out the coming together of Cl⁻ and H₃O⁺ from a dilute bath, whose free energy is +22 kJ/mol by ωB97M-V at 1 mol/L, from three waters round each.", "ωB97M-V": 82.1, "PBE0-D3(BJ)": 89.3, "r²SCAN-D4": 89.0, "LC-ωPBE-D3(BJ)": 84.9, "CCSD(T)": 84.5, "ωB97M-V in C-PCM": 83.5}, {"member": "SiF₃–OSiH₃", "note": "Associative. Its zero leaves out the coming together of Cl⁻ and H₃O⁺ from a dilute bath, whose free energy is +22 kJ/mol by ωB97M-V at 1 mol/L, from three waters round each.", "ωB97M-V": 75.0, "PBE0-D3(BJ)": 83.8, "r²SCAN-D4": 79.3, "LC-ωPBE-D3(BJ)": 76.5, "CCSD(T)": 84.6, "ωB97M-V in C-PCM": 87.7}], "agreement": {"margin": 4.0, "all methods": {"on_each_member's_sign": {"agree": 4, "disagree": 0}, "on_each_pair's_order": {"agree": 0, "disagree": 2, "too_close_to_tell": 4}}, "PBE0-D3(BJ) against ωB97M-V": {"on_each_member's_sign": {"agree": 4, "disagree": 0}, "on_each_pair's_order": {"agree": 3, "disagree": 0, "too_close_to_tell": 3}, "mean_difference": 7.65, "mean_absolute_difference_as_percent_of_the_mean_size": 9.4, "mean_absolute_difference_in_changes_between_members_as_percent_of_their_mean_size": 23.2}, "r²SCAN-D4 against ωB97M-V": {"on_each_member's_sign": {"agree": 4, "disagree": 0}, "on_each_pair's_order": {"agree": 3, "disagree": 0, "too_close_to_tell": 3}, "mean_difference": 6.98, "mean_absolute_difference_as_percent_of_the_mean_size": 8.5, "mean_absolute_difference_in_changes_between_members_as_percent_of_their_mean_size": 43.8}, "LC-ωPBE-D3(BJ) against ωB97M-V": {"on_each_member's_sign": {"agree": 4, "disagree": 0}, "on_each_pair's_order": {"agree": 3, "disagree": 0, "too_close_to_tell": 3}, "mean_difference": 2.6, "mean_absolute_difference_as_percent_of_the_mean_size": 3.2, "mean_absolute_difference_in_changes_between_members_as_percent_of_their_mean_size": 22.0}, "CCSD(T) against ωB97M-V": {"on_each_member's_sign": {"agree": 4, "disagree": 0}, "on_each_pair's_order": {"agree": 0, "disagree": 0, "too_close_to_tell": 6}, "mean_difference": 3.8, "mean_absolute_difference_as_percent_of_the_mean_size": 4.6, "mean_absolute_difference_in_changes_between_members_as_percent_of_their_mean_size": 73.8}, "ωB97M-V in C-PCM against ωB97M-V": {"on_each_member's_sign": {"agree": 4, "disagree": 0}, "on_each_pair's_order": {"agree": 0, "disagree": 2, "too_close_to_tell": 4}, "mean_difference": 2.88, "mean_absolute_difference_as_percent_of_the_mean_size": 5.1, "mean_absolute_difference_in_changes_between_members_as_percent_of_their_mean_size": 135.4}}}, {"quantity": "the path's highest free energy above the separate reactants at 25 °C, in kJ/mol", "methods_and_checks": ["Each cluster is a free molecule, whose name gives the bond that breaks after a dash, or as atoms 1 and 2 of its SMILES, and one step's rate isn't a film's etch rate. The functionals' values are def2-TZVPD single points by PySCF 2.15.1, in SMD water unless another continuum is named, on B3LYP-D4's structures, which a learned potential proposed, and with B3LYP-D4's vibrations. Any CCSD(T) is Psi4 1.11's DLPNO, with MP2's correction to the basis limit and ωB97M-V's solvation. The separate reactants are the cluster alone, and the etchant with its waters, each at 1 mol/L but for water, which is pure. Every method's barrier is along the path whose top is the lowest found by ωB97M-V, though it may start from a minimum beside that path, and every method's highest free energy is on that same path, which needn't be the lowest by the other methods. These calculations missed their check against measurements. ωB97M-V's barriers are 13 kJ/mol (17%) off on average for molecules in water, and order 49 of 53 clearly different pairs rightly, but its differences are about as far off as the measured ones are large. Against films' etch rates it's 27 kJ/mol (30%) off for Si, Ge and their compounds, and 44 (54%) too low for metals' oxides. It orders only 24 of 35 clear pairs of films rightly, and wrongly makes nitride faster than silica in dilute HF, and Ge slower than Si in H₂O₂.", "The etchant's parts start together, and the cost of bringing them together from a dilute bath is left out."], "members": [{"member": "Si(OH)₃–OSiH₃", "ωB97M-V": 85.3, "PBE0-D3(BJ)": 93.4, "r²SCAN-D4": 94.2, "LC-ωPBE-D3(BJ)": 89.1, "CCSD(T)": 86.9, "ωB97M-V in C-PCM": 84.4}, {"member": "Si(OH)₂F–OSiH₃", "ωB97M-V": 84.8, "PBE0-D3(BJ)": 91.3, "r²SCAN-D4": 92.6, "LC-ωPBE-D3(BJ)": 87.1, "CCSD(T)": 86.4, "ωB97M-V in C-PCM": 83.1}, {"member": "Si(OH)F₂–OSiH₃", "ωB97M-V": 82.1, "PBE0-D3(BJ)": 89.3, "r²SCAN-D4": 89.0, "LC-ωPBE-D3(BJ)": 84.9, "CCSD(T)": 84.5, "ωB97M-V in C-PCM": 83.5}, {"member": "SiF₃–OSiH₃", "ωB97M-V": 75.0, "PBE0-D3(BJ)": 83.8, "r²SCAN-D4": 79.3, "LC-ωPBE-D3(BJ)": 76.5, "CCSD(T)": 84.6, "ωB97M-V in C-PCM": 87.7}], "agreement": {"margin": 4.0, "all methods": {"on_each_member's_sign": {"agree": 4, "disagree": 0}, "on_each_pair's_order": {"agree": 0, "disagree": 2, "too_close_to_tell": 4}}, "PBE0-D3(BJ) against ωB97M-V": {"on_each_member's_sign": {"agree": 4, "disagree": 0}, "on_each_pair's_order": {"agree": 3, "disagree": 0, "too_close_to_tell": 3}, "mean_difference": 7.65, "mean_absolute_difference_as_percent_of_the_mean_size": 9.4, "mean_absolute_difference_in_changes_between_members_as_percent_of_their_mean_size": 23.2}, "r²SCAN-D4 against ωB97M-V": {"on_each_member's_sign": {"agree": 4, "disagree": 0}, "on_each_pair's_order": {"agree": 3, "disagree": 0, "too_close_to_tell": 3}, "mean_difference": 6.98, "mean_absolute_difference_as_percent_of_the_mean_size": 8.5, "mean_absolute_difference_in_changes_between_members_as_percent_of_their_mean_size": 43.8}, "LC-ωPBE-D3(BJ) against ωB97M-V": {"on_each_member's_sign": {"agree": 4, "disagree": 0}, "on_each_pair's_order": {"agree": 3, "disagree": 0, "too_close_to_tell": 3}, "mean_difference": 2.6, "mean_absolute_difference_as_percent_of_the_mean_size": 3.2, "mean_absolute_difference_in_changes_between_members_as_percent_of_their_mean_size": 22.0}, "CCSD(T) against ωB97M-V": {"on_each_member's_sign": {"agree": 4, "disagree": 0}, "on_each_pair's_order": {"agree": 0, "disagree": 0, "too_close_to_tell": 6}, "mean_difference": 3.8, "mean_absolute_difference_as_percent_of_the_mean_size": 4.6, "mean_absolute_difference_in_changes_between_members_as_percent_of_their_mean_size": 73.8}, "ωB97M-V in C-PCM against ωB97M-V": {"on_each_member's_sign": {"agree": 4, "disagree": 0}, "on_each_pair's_order": {"agree": 0, "disagree": 2, "too_close_to_tell": 4}, "mean_difference": 2.88, "mean_absolute_difference_as_percent_of_the_mean_size": 5.1, "mean_absolute_difference_in_changes_between_members_as_percent_of_their_mean_size": 135.4}}}, {"quantity": "the free energy of the whole reaction with the neutral reagent, between separate molecules with no explicit water at 25 °C, in kJ/mol", "methods_and_checks": ["Each cluster is a free molecule, whose name gives the bond that breaks after a dash, or as atoms 1 and 2 of its SMILES, and one step's rate isn't a film's etch rate. The functionals' values are def2-TZVPD single points by PySCF 2.15.1, in SMD water unless another continuum is named, on B3LYP-D4's structures, which a learned potential proposed, and with B3LYP-D4's vibrations. Any CCSD(T) is Psi4 1.11's DLPNO, with MP2's correction to the basis limit and ωB97M-V's solvation. The separate reactants are the cluster alone, and the etchant with its waters, each at 1 mol/L but for water, which is pure.", "Against eight measured equilibria, ωB97M-V's net reactions are 28 kJ/mol (109%) too favourable for the four in which HF replaces a borate's OH, and 6 (47%) off on average for the rest."], "members": [{"member": "Si(OH)₃–OSiH₃", "ωB97M-V": 14.4, "PBE0-D3(BJ)": 9.7, "r²SCAN-D4": 13.2, "LC-ωPBE-D3(BJ)": 14.6, "CCSD(T)": 17.4, "ωB97M-V in C-PCM": 20.6}, {"member": "Si(OH)₂F–OSiH₃", "ωB97M-V": 20.2, "PBE0-D3(BJ)": 15.8, "r²SCAN-D4": 18.5, "LC-ωPBE-D3(BJ)": 20.5, "CCSD(T)": 23.3, "ωB97M-V in C-PCM": 27.0}, {"member": "Si(OH)F₂–OSiH₃", "ωB97M-V": 25.8, "PBE0-D3(BJ)": 21.7, "r²SCAN-D4": 24.2, "LC-ωPBE-D3(BJ)": 26.5, "CCSD(T)": 28.7, "ωB97M-V in C-PCM": 32.4}, {"member": "SiF₃–OSiH₃", "ωB97M-V": 33.2, "PBE0-D3(BJ)": 29.7, "r²SCAN-D4": 31.8, "LC-ωPBE-D3(BJ)": 34.2, "CCSD(T)": 36.4, "ωB97M-V in C-PCM": 39.3}], "agreement": {"margin": 4.0, "all methods": {"on_each_member's_sign": {"agree": 4, "disagree": 0}, "on_each_pair's_order": {"agree": 6, "disagree": 0}}, "PBE0-D3(BJ) against ωB97M-V": {"on_each_member's_sign": {"agree": 4, "disagree": 0}, "on_each_pair's_order": {"agree": 6, "disagree": 0}, "mean_difference": -4.18, "mean_absolute_difference_as_percent_of_the_mean_size": 17.8, "mean_absolute_difference_in_changes_between_members_as_percent_of_their_mean_size": 6.3}, "r²SCAN-D4 against ωB97M-V": {"on_each_member's_sign": {"agree": 4, "disagree": 0}, "on_each_pair's_order": {"agree": 6, "disagree": 0}, "mean_difference": -1.48, "mean_absolute_difference_as_percent_of_the_mean_size": 6.3, "mean_absolute_difference_in_changes_between_members_as_percent_of_their_mean_size": 2.7}, "LC-ωPBE-D3(BJ) against ωB97M-V": {"on_each_member's_sign": {"agree": 4, "disagree": 0}, "on_each_pair's_order": {"agree": 6, "disagree": 0}, "mean_difference": 0.55, "mean_absolute_difference_as_percent_of_the_mean_size": 2.4, "mean_absolute_difference_in_changes_between_members_as_percent_of_their_mean_size": 4.5}, "CCSD(T) against ωB97M-V": {"on_each_member's_sign": {"agree": 4, "disagree": 0}, "on_each_pair's_order": {"agree": 6, "disagree": 0}, "mean_difference": 3.05, "mean_absolute_difference_as_percent_of_the_mean_size": 13.0, "mean_absolute_difference_in_changes_between_members_as_percent_of_their_mean_size": 1.6}, "ωB97M-V in C-PCM against ωB97M-V": {"on_each_member's_sign": {"agree": 4, "disagree": 0}, "on_each_pair's_order": {"agree": 6, "disagree": 0}, "mean_difference": 6.42, "mean_absolute_difference_as_percent_of_the_mean_size": 27.5, "mean_absolute_difference_in_changes_between_members_as_percent_of_their_mean_size": 4.0}}}]}